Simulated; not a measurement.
{"formula": "Y4ZnGa3", "space_group": "P4/mmm", "property": "Bader charges", "method": {"name": "r²SCAN, with Bader's analysis of the density", "program": "our DFT code", "known_error": "In our tests on over 100 crystals, our DFT code's and VASP's mean charges of an element differed by 0.01 e in the median, and by about 0.3 e at most, in perchlorates, where our DFT code's match a calculation with all the electrons."}, "notes": ["Sites are numbered by element in the order of the structure's list, and are given only where an element's atoms differ by 0.05 e or more.", "A Bader charge is not an oxidation state: in a salt it's usually smaller, and in an alloy it also counts how the atoms share the space.", "Our own script averages the atoms' charges, and gives any maximum of the density on a bond between two like atoms of a non-metal or metalloid to those atoms.", "Electrons between the atoms, as in an electride, count as an atom's unless the density has a maximum there."], "caution": "The crystal's structure or ground state is in some doubt; see the notes after the results.", "structure": {"cell": {"a": 5.038, "c": 7.119}, "sites": [["Y", "4i", 0, 0.5, 0.2491], ["Zn", "1a", 0, 0, 0], ["Ga", "1b", 0, 0, 0.5], ["Ga", "1c", 0.5, 0.5, 0], ["Ga", "1d", 0.5, 0.5, 0.5]], "relaxed_in": "r²SCAN", "starting_structure": "a calculated one from the Alexandria database"}, "values": {"mean_charges_e": {"Y": 1.45, "Zn": -1.22, "Ga": -1.53}, "charges_of_unlike_sites_e": {"Ga1": -1.52, "Ga2": -1.59, "Ga3": -1.47}, "mean_basin_volumes_Å3": {"Y": 17.3, "Zn": 25.6, "Ga": 28.7}}, "ground_state": {"method": "r²SCAN", "program": "our DFT code", "energy_above_hull_meV_per_atom": 68, "magnetic_order": "none"}, "notes_on_the_results": {"notes": ["The remaining notes are on the crystal's structure and ground state.", "Another structure of this formula, one from the Materials Project in space group Imm2, lies 54 meV per atom below the crystal."]}, "run_times": {"this_property": ["Our DFT code, r²SCAN single point with Bader charges (8 atoms, 490 k-points): 22 s on 4 vCPUs (Intel Xeon)."]}}